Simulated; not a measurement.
{"formula": "Ca3Ga2P4", "space_group": "C2/c", "property": "phonon spectrum", "method": {"name": "harmonic phonons by finite displacements in r²SCAN", "program": "The DFT code for the forces and phonopy 4.13 for the interpolation, with our own scripts for the force constants and sums", "known_error": "In our tests of r²SCAN on insulators without moments, the highest optical frequency at Γ, without any longitudinal shift, was typically 1.3% from the measured one (91 crystals) and the entropy at 298 K 1.2% (62), with nine in ten within about 6 and 4%, but one soft polar mode was 30% too low."}, "notes": ["The force constants are from frozen waves at 6 distinct wavevectors, on a superlattice that is at least 12 Å across.", "The LO–TO splitting is from Born charges and ε∞ found by perturbation theory with r²SCAN.", "The optical frequencies at Γ are without the shift of the longitudinal modes.", "The sums over the modes are given whether or not the crystal survives to each temperature, and leave out anharmonicity and thermal expansion.", "An instability between the calculated wavevectors could be missed, as could a weak one to a uniform strain.", "The Debye temperature is that of a Debye spectrum with the same mean frequency, and can lie far from the usual one, which rests on the sound waves.", "The dispersion's lines are in the reciprocal axes of the conventional cell, and run from Γ up to the wave that doubles the primitive cell. A point with * is interpolated, which is least sure for the lowest branches, and can make a real mode imaginary. At ζ = 0 the longitudinal modes have their shift for that direction.", "Wavevectors q are in the reciprocal axes of the conventional cell.", "The remaining notes are on the crystal's structure and ground state.", "The gap in r²SCAN is typically 20 to 30% too narrow, by our tests."], "structure": {"cell": {"a": 12.619, "b": 9.851, "c": 6.454, "beta": 91.02}, "sites": [["Ca", "4e", 0, 0.1004, 0.25], ["Ca", "8f", 0.1215, 0.3728, 0.9759], ["Ga", "8f", 0.2026, 0.1213, 0.5918], ["P", "8f", 0.1141, 0.3279, 0.4785], ["P", "8f", 0.1539, 0.088, 0.9382]], "relaxed_in": "r²SCAN", "starting_structure": "a calculated one from the Materials Project"}, "values": {"has_imaginary_modes": false, "highest_frequency_cm-1": 386, "optical_frequencies_at_gamma_cm-1": [77, 87, 95, 95, 98, 102, 117, 117, 119, 129, 130, 132, 139, 141, 150, 151, 153, 155, 170, 171, 173, 175, 175, 180, 185, 191, 192, 203, 218, 224, 229, 232, 235, 244, 252, 271, 276, 278, 281, 291, 294, 303, 316, 321, 329, 334, 335, 354, 358, 368, 377], "highest_longitudinal_frequency_at_gamma_cm-1": 386, "frequencies_at_zone_boundary_cm-1": {"q = (1/2, 1/2, 0)": [58, 64, 71, 77, 79, 96, 101, 102, 112, 112, 117, 124, 127, 128, 138, 141, 147, 148, 150, 153, 157, 162, 169, 169, 173, 174, 178, 180, 188, 191, 195, 211, 217, 229, 232, 239, 244, 254, 278, 280, 282, 283, 303, 306, 313, 322, 328, 328, 342, 353, 359, 360, 377, 379], "q = (1, 0, 0)": [62, 70, 73, 74, 91, 98, 100, 101, 101, 105, 111, 115, 116, 136, 137, 139, 142, 152, 153, 155, 161, 162, 173, 176, 176, 182, 184, 188, 191, 192, 198, 202, 213, 229, 238, 243, 244, 254, 269, 279, 280, 288, 301, 307, 314, 318, 328, 334, 338, 341, 357, 360, 374, 374], "q = (0, 0, 1/2)": [73, 73, 75, 75, 86, 86, 97, 97, 104, 104, 114, 114, 130, 130, 140, 140, 145, 145, 156, 156, 161, 161, 169, 169, 177, 177, 187, 187, 190, 190, 219, 219, 234, 234, 244, 244, 251, 251, 274, 274, 281, 281, 293, 293, 316, 316, 326, 326, 329, 329, 364, 364, 375, 375], "q = (1, 0, 1/2)": [75, 75, 93, 93, 97, 97, 102, 102, 105, 105, 119, 119, 125, 125, 132, 132, 145, 145, 149, 149, 158, 158, 172, 172, 183, 183, 190, 190, 200, 200, 208, 208, 227, 227, 238, 238, 250, 250, 279, 279, 286, 286, 303, 303, 313, 313, 328, 328, 329, 329, 366, 366, 372, 372], "q = (1/2, 1/2, 1/2)": [76, 78, 82, 84, 91, 95, 95, 102, 104, 113, 117, 123, 128, 133, 134, 139, 144, 153, 155, 156, 160, 166, 171, 172, 176, 178, 182, 184, 186, 199, 204, 206, 229, 229, 234, 241, 243, 253, 278, 280, 281, 284, 301, 306, 312, 315, 326, 326, 331, 334, 365, 369, 374, 377]}, "dispersion_cm-1": {"(ζ, 0, 0)": {"ζ = 0": [0, 0, 0, 77, 87, 95, 95, 98, 102, 117, 117, 119, 129, 130, 132, 139, 141, 151, 151, 153, 155, 170, 171, 173, 175, 175, 184, 185, 191, 192, 203, 218, 224, 229, 232, 244, 252, 257, 271, 276, 278, 285, 294, 303, 315, 316, 329, 334, 335, 344, 358, 365, 368, 377], "ζ = 1/2*": [43, 43, 69, 77, 83, 96, 97, 100, 106, 108, 109, 110, 119, 135, 137, 139, 147, 151, 153, 154, 161, 162, 166, 174, 175, 177, 182, 188, 195, 195, 200, 210, 225, 232, 235, 240, 249, 254, 271, 277, 278, 292, 295, 306, 309, 320, 330, 331, 338, 344, 357, 363, 369, 377], "ζ = 1": [62, 70, 73, 74, 91, 98, 100, 101, 101, 105, 111, 115, 116, 136, 137, 139, 142, 152, 153, 155, 161, 162, 173, 176, 176, 182, 184, 188, 191, 192, 198, 202, 213, 229, 238, 243, 244, 254, 269, 279, 280, 288, 301, 307, 314, 318, 328, 334, 338, 341, 357, 360, 374, 374]}, "(0, ζ, 0)": {"ζ = 0": [0, 0, 0, 77, 87, 95, 95, 98, 102, 117, 117, 119, 129, 130, 132, 139, 141, 150, 151, 153, 155, 171, 171, 173, 175, 175, 180, 185, 191, 192, 203, 219, 224, 229, 235, 237, 244, 252, 276, 278, 281, 291, 293, 303, 315, 316, 321, 329, 335, 354, 356, 358, 377, 386], "ζ = 1/2*": [44, 59, 75, 77, 94, 97, 100, 103, 110, 112, 115, 122, 127, 128, 135, 136, 143, 149, 150, 158, 162, 166, 168, 170, 173, 178, 180, 181, 184, 190, 191, 210, 211, 227, 235, 238, 247, 254, 277, 279, 281, 286, 300, 313, 317, 317, 323, 332, 341, 354, 356, 360, 377, 380], "ζ = 1": [62, 70, 73, 74, 91, 98, 100, 101, 101, 105, 111, 115, 116, 136, 137, 139, 142, 152, 153, 155, 161, 162, 173, 176, 176, 182, 184, 188, 191, 192, 198, 202, 213, 229, 238, 243, 244, 254, 269, 279, 280, 288, 301, 307, 314, 318, 328, 334, 338, 341, 357, 360, 374, 374]}, "(0, 0, ζ)": {"ζ = 0": [0, 0, 0, 77, 95, 95, 98, 102, 112, 117, 117, 119, 129, 130, 132, 139, 141, 151, 151, 153, 155, 170, 173, 173, 175, 179, 185, 191, 192, 196, 203, 218, 224, 229, 232, 242, 244, 252, 271, 276, 278, 282, 294, 297, 303, 316, 327, 329, 334, 335, 358, 368, 377, 380], "ζ = 1/4*": [40, 41, 67, 80, 88, 91, 98, 99, 108, 112, 115, 116, 119, 131, 136, 139, 148, 149, 153, 154, 157, 164, 170, 174, 176, 180, 187, 188, 192, 192, 211, 220, 232, 233, 238, 238, 248, 252, 270, 277, 278, 284, 292, 296, 306, 319, 325, 328, 331, 334, 359, 370, 373, 379], "ζ = 1/2": [73, 73, 75, 75, 86, 86, 97, 97, 104, 104, 114, 114, 130, 130, 140, 140, 145, 145, 156, 156, 161, 161, 169, 169, 177, 177, 187, 187, 190, 190, 219, 219, 234, 234, 244, 244, 251, 251, 274, 274, 281, 281, 293, 293, 316, 316, 326, 326, 329, 329, 364, 364, 375, 375]}}, "density_of_states": {"bin_width_cm-1": 20, "percent_of_modes": [0, 0, 1, 4, 8, 8, 7, 10, 10, 8, 4, 6, 5, 4, 5, 5, 7, 2, 6, 0]}, "mean_frequency_cm-1": 204, "mean_frequency_by_element_cm-1": {"Ca": 164, "Ga": 168, "P": 253}, "debye_temperature_of_the_mean_frequency_K": 391, "widest_gap_cm-1": 0, "zero_point_energy_meV_per_atom": 37.9, "vibrational_free_energy_meV_per_atom": {"50 K": 38, "100 K": 35, "200 K": 19, "298 K": -6, "600 K": -126, "1000 K": -344}, "vibrational_entropy_J_per_K_mol_atoms": {"50 K": 2.2, "100 K": 8.6, "200 K": 20.6, "298 K": 29.3, "600 K": 45.8, "1000 K": 58.4}, "isochoric_heat_capacity_J_per_K_mol_atoms": {"50 K": 5.3, "100 K": 13.4, "200 K": 20.5, "298 K": 22.7, "600 K": 24.4, "1000 K": 24.7}, "isochoric_specific_heat_at_298_K_J_per_g_K": 0.534, "mean_on_site_force_constant_N_per_m": {"Ca": 72, "Ga": 144, "P": 131}, "rms_displacement_along_one_axis_at_298_K_Å": {"Ca": 0.109, "Ga": 0.088, "P": 0.09}, "rms_displacement_along_one_axis_at_0_K_Å": {"Ca": 0.055, "Ga": 0.043, "P": 0.051}, "rms_displacement_by_axis_at_298_K_Å": {"Ca": {"a": 0.097, "b": 0.094, "c": 0.132}, "Ga": {"a": 0.089, "b": 0.085, "c": 0.089}, "P": {"a": 0.087, "b": 0.082, "c": 0.1}}}, "ground_state": {"method": "r²SCAN", "program": "dft", "energy_above_hull_meV_per_atom": 0, "magnetic_order": "none"}, "notes_on_the_results": {"notes": ["The zone's boundary is listed only where a wave doubles the cell. The softest mode there has 43% of its kinetic energy on Ga, 32% on P and 25% on Ca, and moves the atoms mostly along c.", "The spectrum has no gap wider than 6 cm⁻¹."]}, "run_times": {"this_property": ["r²SCAN single point (18 atoms, 64 k-points): 19 s on 4 vCPUs (AMD EPYC).", "r²SCAN single point, 124 runs: from 11 s (18 atoms, 64 k-points) to 53 s (36 atoms, 32 k-points) on 16 vCPUs (AMD EPYC), summing to 61 min.", "r²SCAN DFPT permittivity and Born charges with their ground state (18 atoms, 72 k-points, further k-points of its own for the field's response): 2.0 min on 16 vCPUs (AMD EPYC).", "phonopy, phonon spectrum and thermal properties from given force constants (18 atoms): 10 s on 4 vCPUs (Intel Xeon).", "phonopy, phonon density of states from given force constants (18 atoms): 3 s on 4 vCPUs (Intel Xeon).", "phonopy, phonon dispersion from given force constants (18 atoms): 2 s on 4 vCPUs (Intel Xeon).", "Together these used 17 vCPU-hours."]}}